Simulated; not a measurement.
{"step": "CCC* → C2* + C*", "face": "Rh(211)", "about": "Part of a survey of atoms and small clusters of C, B, Si and P, some with N or O, which a precursor or co-reactant might leave in the thermal atomic layer deposition of Rh on itself. The slab was cut from the crystal at rev-vdW-DF2's lattice (a = 3.811 Å), and is 8.4 Å thick, with its lowest 50% of atoms held. It has (111) terraces three atoms wide, between (100) steps. In rev-vdW-DF2's tests of this slab with Cl, CO and an adatom, a finer k-mesh than the energies' moved an energy of adsorption by up to 0.02 eV (1.3%), a wider cell (where the site was the same) by 0.006 eV (0.4%), and more held layers by 0.03 eV (1.7%), where the percentages are of those energies' mean size. The clean slab has no moment in rev-vdW-DF2, but r²SCAN+rVV10 has a magnetic state that is 2 meV an atom lower, which isn't used.", "method": "Plane-wave PAW DFT in our DFT code. rev-vdW-DF2 made the structures and vibrations, from starts that learned potentials proposed, and r²SCAN+rVV10, optB88-vdW and RPBE are single points on those structures. optB88-vdW is close kin to rev-vdW-DF2, so their agreement shows little, and RPBE has no dispersion, so it binds large fragments too weakly. A star marks what is adsorbed. Each fragment is alone in its cell on a clean face, where a film that grows is crowded and rough. Energies are electronic, with no zero-point energy unless they say so. The slab is Rh72, with its lowest 36 atoms held, in a cell of 1.07 nm² by 22.5 Å, with a dipole correction. Its k-mesh is 2×2 shifted for structures and 3×3 for energies, which are extrapolated from a Gaussian smearing of 0.2 eV. Each energy had a search for lower electronic states. rev-vdW-DF2's also tested for a magnet, and the other methods have spin only where it found one. Wavenumbers are with the slab held still, so by the reduced mass the stretch of a bond to one of its atoms is too low, by up to about half where that atom is much the lighter. Reactants and products are each at their lowest found, and apart, from runs that aren't among those timed here. Atoms count as bonded within 1.22 times the sum of their covalent radii plus 0.1 Å, and hollows of different stacking aren't told apart.", "search": "The learned potential PET-MAD began 18 scans and 40 guesses with the bonds half made, and refined the lowest, which it also tried at 24 other places. Another learned potential climbed from 32 copies of the lowest tops. DFT tried 3 of the lowest paths, and a lower one may exist. Moves between sites and conformers are taken to be faster than the step. One calculator jumped between all these structures, which is the likely cause of any warning on its trajectory's energy.", "known_errors": ["Against 15 barriers of small molecules on Ru, Rh, Ir and NiAl, derived from measurements (three are those of functionals that match molecular beams, one of them RPBE), the mean absolute error was 0.41 eV (46% of the mean size) in rev-vdW-DF2, 0.50 (55%) in r²SCAN+rVV10, 0.35 (39%) in optB88-vdW and 0.16 (18%) in RPBE. On average rev-vdW-DF2 put the 7 from the gas 0.56 eV (77%) too low, the 5 splittings on the surface 0.29 eV (31%) too low and the 3 recombinations 0.28 eV (22%) too high. In rev-vdW-DF2, 29 differences between them of over 0.2 eV (0.87 on average) were 58% off, and 86% had the right sign. So rev-vdW-DF2 missed our pass mark (0.2 eV and 25%, with differences under 50% off and 85% right in sign). RPBE met it. Trends between faces are barely tested. No measured case had a halogen, a precursor or a large ligand, or was on Mo or a silicide.", "No measured case had B, Si, P, a bare cluster or a C–C scission, and the error in an energy of formation grows with each atom.", "A random 162 steps were searched again on PET-MAD alone, about three times as hard and from another seed. In rev-vdW-DF2 its top was over 0.1 eV lower (about 14% of a typical barrier) in 24, and that much higher in 11. Only 10 of the lower ones were converged saddles that lead to the products, and those were at most 0.5 eV lower.", "As a test of the program alone, VASP made r²SCAN+rVV10 single points on the same structures for 1099 steps of smaller fragments without spin. Its barriers differed from our DFT code's by a mean 0.004 eV (0.6% of their mean size), and by at most 0.03."], "outcome": "The top is a saddle that was converged on DFT's forces, with a negative curvature along its mode. DFT relaxations from its two sides gave the structures before and after it. Those could stop at 0.05 eV/Å, so either may be a shelf and no true minimum.", "top_above_the_reactants_eV": {"rev-vdW-DF2": 1.01, "r²SCAN+rVV10": 1.04, "optB88-vdW": 1.06, "RPBE": 1.01, "range": "0.05 eV, 5% of their mean size (0.05 eV without RPBE)"}, "reaction_energy_eV": {"rev-vdW-DF2": -0.97, "r²SCAN+rVV10": -1.13, "optB88-vdW": -0.88, "RPBE": -0.92, "range": "0.25 eV, 26% of their mean size (0.25 eV without RPBE)", "signs": "agree"}, "rates": {"about": "By transition-state theory, at kT/h over the highest in free energy of the top and the two sides, with no tunnelling, diffusion or count of equivalent paths. Where two fragments meet, a constant is per site, and is to be multiplied by both coverages. The adsorbate's atoms vibrate harmonically on a rigid slab, with imaginary modes and those under 50 cm⁻¹ raised to that, which understates the entropy of what is loosely bound.", "°C": [200, 300, 400], "forward": {"rev-vdW-DF2_zero_point_change_to_the_top_eV": -0.05, "rev-vdW-DF2_prefactor_over_the_top_at_300_°C_per_s": "7.0e+12", "log10_rate_constant_per_s": {"rev-vdW-DF2": [2.5, 4.4, 5.7], "r²SCAN+rVV10": [2.2, 4.1, 5.4], "optB88-vdW": [2.0, 3.9, 5.3], "RPBE": [2.6, 4.4, 5.7], "range": [0.6, 0.5, 0.4], "range_without_RPBE": [0.5, 0.5, 0.4]}}, "backward": {"rev-vdW-DF2_zero_point_change_to_the_top_eV": -0.02, "rev-vdW-DF2_prefactor_over_the_top_at_300_°C_per_s": "6.2e+12", "log10_rate_constant_per_s": {"rev-vdW-DF2": [-8.1, -4.5, -1.9], "r²SCAN+rVV10": [-10.2, -6.1, -3.3], "optB88-vdW": [-7.7, -4.1, -1.5], "RPBE": [-7.5, -4.0, -1.4], "range": [2.7, 2.1, 1.9], "range_without_RPBE": [2.5, 2.0, 1.8]}}}, "in_rev-vdW-DF2": {"apart": {"CCC*": "C to 3 Rh (×2); C to 2 Rh", "C*": "C to 5 Rh", "C2*": "C to 2 Rh; C to 3 Rh"}, "along_the_path": {"before": {"eV_against_the_top_on_the_structures_mesh": -1.01, "parting_C1–C2_Å": 1.39, "bonded": "C to 3 Rh (×2); C to 2 Rh"}, "top": {"eV_against_the_top_on_the_structures_mesh": 0.0, "parting_C1–C2_Å": 1.85, "bonded": "C to 5 Rh; C to 2 Rh; C to 3 Rh"}, "after": {"eV_against_the_top_on_the_structures_mesh": -0.42, "parting_C1–C2_Å": 2.55, "bonded": "C to 5 Rh; C to 2 Rh; C to 3 Rh"}}, "at_the_top": {"bonds_to_the_slab_Å": {"C1–Rh(s)": [1.94, 1.99, 2.02, 2.1, 2.15], "C2–Rh(s)": [1.98, 2.13], "C3–Rh(s)": [2.02, 2.02, 2.13]}, "own_bonds_Å": {"C1–C2": 1.85, "C2–C3": 1.38}, "bader_charge_e": -1.0, "bader_charges_e": {"C1": -0.45, "C2": -0.25, "C3": -0.3}, "work_function_eV": {"clean": 5.15, "with_it": 5.29}, "d_band_centre_of_the_bonded_atoms_when_clean_eV": -1.85, "largest_move_of_a_slab_atom_Å": 0.27, "wavenumbers_cm-1": "407i 295 372 394 429 499 513 566 1211", "structure_Å": "C1 0.00 0.00 -0.44; C2 -0.52 1.46 0.57; C3 0.28 2.56 0.35; Rh(s) -0.76 -0.82 -2.22; Rh(s) -0.40 1.82 -1.52; Rh(s) 1.77 0.05 -1.35; Rh(s) -1.90 0.08 0.25; Rh(s) 0.32 -1.82 0.16; Rh(s) -0.07 4.33 -0.58; Rh(s) 2.07 2.62 -0.57"}}, "run_times": ["a search for a fragment's poses with the learned potential PET-MAD (75 atoms): 428 s on 16 vCPUs (Intel Xeon).", "a search for a step's saddles with the learned potential PET-MAD (75 atoms): 493 s on 16 vCPUs (AMD EPYC).", "rev-vdW-DF2 search for a saddle and its ends in our DFT code, with the learned potential PET-MAD choosing the steps, 2 runs (75 atoms): 381 to 655 s each on 16 vCPUs (Intel Xeon).", "rev-vdW-DF2 relaxation of a slab in our DFT code (72 atoms): 34 s on 16 vCPUs (AMD EPYC).", "rev-vdW-DF2 single point on a slab in our DFT code, with a search for lower electronic states, 3 runs (72 to 75 atoms): 15 to 399 s each on 16 vCPUs (AMD EPYC, Intel Xeon).", "r²SCAN+rVV10 single point on a slab in our DFT code, with a search for lower electronic states, 2 runs (72 to 75 atoms): 139 to 165 s each on 16 vCPUs (AMD EPYC).", "optB88-vdW single point on a slab in our DFT code, with a search for lower electronic states, 2 runs (72 to 75 atoms): 33 to 40 s each on 16 vCPUs (AMD EPYC).", "RPBE single point on a slab in our DFT code, with a search for lower electronic states, 2 runs (72 to 75 atoms): 38 to 40 s each on 16 vCPUs (AMD EPYC).", "searches for saddles and their ends with a learned potential, and not DFT (75 atoms): 15 s on one shared H100.", "rev-vdW-DF2 force constants of an adsorbate by finite differences in our DFT code (75 atoms): 493 s on 16 vCPUs (AMD EPYC)."]}